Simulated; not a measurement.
{"formula": "CaLuNi2Al4", "space_group": "Amm2", "property": "electric field gradients and quadrupole couplings", "method": {"name": "r²SCAN", "program": "our DFT code", "known_error": "In our tests on 74 crystals, 83 quadrupole couplings of various elements lay typically 10% from the measured ones, and within 25% four times in five, though small ones can be far off."}, "notes": ["The gradients are for atoms at rest. Vzz is the tensor's principal value of largest size. A coupling is the size of eQVzz/h, for the isotope's tabulated quadrupole moment Q (Stone, IAEA, INDC(NDS)-0833, 2021). A site's number counts its element's sites in the structure's order.", "Spin–orbit coupling is left out, which can move the gradients at and beside Lu. In our tests it moved some heavy elements' by next to nothing, and Bi's in Bi₂Se₃ by over half."], "caution": "Some of these results are doubtful; see the notes after them.", "structure": {"cell": {"a": 6.938, "b": 4.018, "c": 10.046}, "sites": [["Ca", "2a", 0, 0, 0], ["Lu", "2b", 0.5, 0, 0.1153], ["Ni", "2a", 0, 0, 0.274], ["Ni", "2b", 0.5, 0, 0.8408], ["Al", "4c", 0.1968, 0, 0.7192], ["Al", "4c", 0.3085, 0, 0.3958]], "relaxed_in": "r²SCAN", "starting_structure": "a calculated one from the Open Quantum Materials Database"}, "values": {"sites": {"Ca": {"Vzz_1e21_V_per_m2": -2.67, "asymmetry": 0.73, "isotope": "43Ca", "quadrupole_coupling_size_MHz": 2.64, "highest_NQR_line_MHz": 0.533}, "Lu": {"Vzz_1e21_V_per_m2": -19.7, "asymmetry": 0.88, "isotope": "175Lu", "quadrupole_coupling_size_MHz": 1660, "highest_NQR_line_MHz": 326}, "Ni1": {"Vzz_1e21_V_per_m2": -2.0, "asymmetry": 0.15, "isotope": "61Ni", "quadrupole_coupling_size_MHz": 7.84, "highest_NQR_line_MHz": 3.94}, "Ni2": {"Vzz_1e21_V_per_m2": -1.85, "asymmetry": 0.41, "isotope": "61Ni", "quadrupole_coupling_size_MHz": 7.26, "highest_NQR_line_MHz": 3.73}, "Al1": {"Vzz_1e21_V_per_m2": 2.33, "asymmetry": 0.28, "Vzz_axis": "along c", "isotope": "27Al", "quadrupole_coupling_size_MHz": 8.28, "highest_NQR_line_MHz": 2.45}, "Al2": {"Vzz_1e21_V_per_m2": 2.2, "asymmetry": 0.02, "Vzz_axis": "at 65° to its shortest bond (to Ni)", "isotope": "27Al", "quadrupole_coupling_size_MHz": 7.8, "highest_NQR_line_MHz": 2.34}}}, "ground_state": {"method": "r²SCAN", "program": "our DFT code", "energy_above_hull_meV_per_atom": 21, "magnetic_order": "none"}, "notes_on_the_results": {"notes": ["By Löwdin's projections, Al1's p orbital along the axis of Vzz holds 0.75 electrons, and the two across it 0.83 each on average; Al2's p orbital along the axis of Vzz holds 0.77 electrons, and the two across it 0.83 each on average. These counts move charge from anions to cations, so they compare only between sites with like neighbours, and to about 0.03 electron. In our tests an imbalance of under 0.2 electron followed the gradient poorly.", "The gradient at Ni1 and Ni2 is less sure than the known error says. In our repeats of gradients over 0.3 × 10²¹ V/m² that passed our other checks, our DFT code's and VASP's sizes differed by over a quarter at 17 of 48 sites of Ni and 12 of 44 of Ir, against 4% of all others.", "At Ca, Lu, Ni1 and Ni2, a coarser mesh of k-points may change the gradient by up to a quarter, or by 0.04 × 10²¹ V/m² where it is small.", "Where the asymmetry is near 1, Vzz's sign and axis say little."]}, "run_times": {"this_property": ["Our DFT code, r²SCAN single point with electric field gradients, 2 runs (8 atoms): 13 s (1,344 k-points) and 58 s (2,880 k-points) on 16 vCPUs.", "Our DFT code, r²SCAN single point (8 atoms, 600 k-points): 68 s on 4 vCPUs (Intel Xeon).", "Together these used 23 vCPU-minutes."]}}